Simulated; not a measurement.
{"formula": "CsRb2Sb2Br9", "space_group": "P-3m1", "property": "refractive index and optical absorption", "method": {"name": "r²SCAN+rVV10 by independent particles, moved to HSE06's gap, without excitons, local fields, phonons or spin–orbit coupling", "program": "dft", "known_error": "In our tests on 54 crystals with direct gaps over 1.2 eV, it missed the refractive index measured below the gap by 3% on average, while Abbe numbers were about a quarter too high, and absorption near the edge was often only half the measured."}, "notes": ["If p, d or f levels of Sb form a band edge, spin–orbit coupling mixes them, which can shrink the spread between polarisations.", "The onsets share the error of HSE06's gap. In our tests on 31 oxides and halides of Zn, Cd, Ga, In, Ge, Sn or Sb, HSE06's gap was nearly always narrower than the measured one, by 0.55 eV on average.", "The remaining notes are on the crystal's structure and ground state.", "The gap of a halide in r²SCAN+rVV10 is typically 25 to 35% too narrow, by our tests.", "With spin–orbit coupling a gap in r²SCAN+rVV10 is usually too narrow, so it needn't be nearer the real one than the gap without."], "caution": "Some of these results are doubtful; see the notes after them.", "structure": {"cell": {"a": 7.782, "c": 9.584}, "sites": [["Cs", "1a", 0, 0, 0], ["Rb", "2d", "1/3", "2/3", 0.333], ["Sb", "2d", "1/3", "2/3", 0.8072], ["Br", "3e", 0.5, 0, 0], ["Br", "6i", 0.1673, 0.8327, 0.6568]], "relaxed_in": "r²SCAN+rVV10", "starting_structure": "a calculated one, made by putting other elements into a structure from the Materials Project or the Crystallography Open Database and relaxing it with the learned potential PET-OMat"}, "values": {"refractive_index_at_long_wavelengths": 2.18, "electronic_permittivity": 4.76, "refractive_index_at_589_nm": 2.45, "refractive_index_at_589_nm_by_polarisation": {"across c": 2.44, "along c": 2.47}, "birefringence_at_long_wavelengths": 0.015, "birefringence_at_589_nm": 0.035, "abbe_number": null, "onset_of_direct_absorption_at_1_per_μm_eV": 2.37, "onset_above_band_gap_eV": 0.05, "onset_of_direct_absorption_at_10_per_μm_eV": 2.71, "direct_absorption_at_589_nm_per_μm": 0, "efficiency_of_an_ideal_solar_cell_0.5_μm_thick_by_direct_absorption_percent": 14.3}, "ground_state": {"method": "r²SCAN+rVV10", "program": "dft", "energy_above_hull_meV_per_atom": 9, "magnetic_order": "none"}, "notes_on_the_results": {"notes": ["Every transition is moved up by 0.36 eV, which makes the least direct gap 2.33 eV, as in HSE06. That is also its band gap.", "The transition across r²SCAN+rVV10's least direct gap, at Γ, is allowed: its Kane energy 2|p|²/m is 2.30 eV, as a mean over polarisations (0.00 across c and 6.9 along c).", "Some polarisation reaches 1 per μm at 2.33 eV, and at 2.62 eV all of them do, a spread of 0.29 eV. By axis, it is first reached at 2.62 eV across c and 2.33 eV along c.", "Up to 9 eV, the mean ε₂, smoothed by 0.1 eV, has peaks of 5.8 at 3.2 eV, 3.7 at 4.3 eV, 4.9 at 5.2 eV and 5.0 at 8.5 eV.", "The mean index rises by 0.3943 from 656 to 486 nm, for an Abbe number of 3.7, which doesn't count, since the crystal absorbs at or near those wavelengths.", "Sunlight (AM1.5G) offers 8.6 mA/cm² above the band gap of 2.33 eV, of which a film 500 nm thick on a mirror, with no reflection at its front, absorbs 7.7. With only the radiative loss of a perfect absorber with that gap, a film's efficiency would be 14.3%.", "Spin–orbit coupling, which is left out, narrows the least direct gap by 0.11 eV, and may move the onsets by as much."]}, "run_times": {"this_property": ["HSE06 single point with band energies (14 atoms, 18 k-points, bands at 2 k-points): 14 s on 16 vCPUs (AMD EPYC 9R45).", "r²SCAN+rVV10 single point with independent-particle optics (14 atoms, 36 k-points, 146 bands, k·p interpolation between the k-points): 81 s on 4 vCPUs (Intel Xeon).", "r²SCAN+rVV10 single point with independent-particle optics (14 atoms, 36 k-points, 1 k-point for the optics, 29 empty bands): 41 s on 4 vCPUs (Intel Xeon).", "Together these used 12 vCPU-minutes."]}}